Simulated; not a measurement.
{"formula": "PtCu2Sn4", "space_group": "R-3m", "property": "orbital make-up of the electronic states", "method": {"name": "r²SCAN, with Löwdin's projections of the states", "program": "our DFT code", "known_error": "In our tests on 61 crystals, our DFT code and VASP agreed within 0.05 eV on a centre and 1 point on a share nine times in ten, but another choice of orbitals often changes a share by 10 to 60% of itself, and typically moves a centre by 0.1 eV, or by 0.3 for an early metal's d and 0.7 for a metal's p."}, "notes": ["Our DFT code projects the states on free atoms' orbitals, made orthogonal by Löwdin's method, and our own script averages over energy, so counts and shares are approximate.", "A shell's centre is the mean energy of the middle 80% of its filled states, over all its element's atoms, and its marks are the means around their 10% and 90% points. Its count includes its share of the bonds, so a formally empty shell has one too.", "Energies are from the Fermi level, and states are counted down to −12 eV, or −17 for Sn 5s and Sn 5p. A shell may have gaps between its marks, so its centre is a mean and needn't be a level. Weight in a distant band can pull a mark far out, and the centre too.", "Densities of states are of both spins, and are converged to about 5%, except beside narrow peaks and in dips. Those at the Fermi level are averaged over about 0.1 eV, so beside a steep edge they take in its tail.", "The rest of the states lies in shells that aren't named, such as most elements' outer s, or in no orbital, as between the atoms. Most metals' empty p shells aren't projected on, so their neighbours' counts and shares take in part of that weight.", "These states are calculated without spin–orbit coupling, which would split Pt 5d and Sn 5p.", "The remaining notes are on the crystal's structure and ground state.", "r²SCAN puts grey tin, the reference for Sn, about 0.1 eV per atom too far below white tin, the metal (against the real difference in Mehl et al., arXiv:2010.07168). So a metal's formation energy can be about 0.1 eV too high for each Sn atom, as our fit to measured intermetallics also finds, with a wide scatter. That changes its energy above the hull only where elemental Sn is a competing phase."], "values": {"filled_shells": {"Pt 5d": {"electrons_per_atom": 9.1, "centre_eV": -3.77, "lower_mark_eV": -5.5, "upper_mark_eV": -2.1}, "Cu 3d": {"electrons_per_atom": 9.7, "centre_eV": -3.62, "lower_mark_eV": -4.6, "upper_mark_eV": -2.6}, "Sn 5s": {"electrons_per_atom": 1.6, "centre_eV": -7.34, "lower_mark_eV": -10.2, "upper_mark_eV": -1.9}, "Sn 5p": {"electrons_per_atom": 2.6, "centre_eV": -3.64, "lower_mark_eV": -7.9, "upper_mark_eV": -0.8}}, "states_at_the_fermi_level_per_eV_per_atom": 0.35, "mean_states_per_eV_per_atom_in_ranges_from_the_fermi_level": {"−1.5 to 0 eV": 0.37, "−0.3 to 0 eV": 0.36, "0 to 0.3 eV": 0.36, "0 to 1.5 eV": 0.34}, "shares_at_the_fermi_level_percent": {"Sn 5p": 59, "Sn 5s": 14, "Pt 5d": 10, "Cu 3d": 10, "the rest": 8}, "states_at_the_fermi_level_per_eV_per_atom_of_its_element": {"Pt 5d": 0.25, "Cu 3d": 0.12, "Sn 5s": 0.085, "Sn 5p": 0.36}}, "structure": {"cell": {"a": 4.288, "c": 26.976}, "sites": [["Pt", "3a", 0, 0, 0], ["Cu", "6c", 0, 0, 0.0975], ["Sn", "6c", 0, 0, 0.1999], ["Sn", "6c", 0, 0, 0.379]], "relaxed_in": "r²SCAN", "starting_structure": "a calculated one from the Alexandria database"}, "ground_state": {"method": "r²SCAN", "program": "our DFT code", "energy_above_hull_meV_per_atom": 48, "magnetic_order": "none"}, "notes_on_the_results": {"notes": ["Within 1.5 eV of the Fermi level the density of states, per eV and atom and averaged over about 0.1 eV, is highest (0.43) at −1.25 eV. Within 1.5 eV of the Fermi level it is lowest (0.24) at +1.25 eV."]}, "run_times": {"this_property": ["Our DFT code, r²SCAN single point with density of states (7 atoms, 10×10×10 k-mesh, 18×18×18 k-mesh for the density of states): 28 s on 16 vCPUs (AMD EPYC)."]}}